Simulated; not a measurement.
{"formula": "Mn3Fe5", "space_group": "Pmm2", "property": "altermagnetism and spin splitting", "method": {"name": "r²SCAN", "program": "dft", "known_error": "Its classing of a given order agreed with a second analysis for all 137 antiferromagnets in our tests, so it is as sure as the calculated order and structure."}, "notes": ["These values belong to the calculated collinear order, which may well not be the real one, and another order would have others.", "The remaining notes are on the crystal's structure and ground state.", "r²SCAN puts the magnetic metals Cr, Fe and Co too low in energy beside many of their compounds, so one that has been made can seem unstable, most of all where that element is among its competing phases.", "r²SCAN can give a metal moments that are too large, or that the real one lacks, and can choose the wrong order.", "r²SCAN's large moments on Mn made several metals' volumes over 5% too large in our tests."], "caution": "The crystal's structure or ground state is in some doubt; see the notes after the results.", "structure": {"cell": {"a": 2.932, "b": 4.103, "c": 8.209}, "sites": [["Mn", "1a", 0, 0, 0], ["Mn", "1b", 0, 0.5, 0.2586], ["Mn", "1c", 0.5, 0, 0.2472], ["Fe", "1a", 0, 0, 0.5087], ["Fe", "1b", 0, 0.5, 0.7579], ["Fe", "1c", 0.5, 0, 0.7459], ["Fe", "1d", 0.5, 0.5, 0.5105], ["Fe", "1d", 0.5, 0.5, 0.9948]], "relaxed_in": "r²SCAN", "starting_structure": "a calculated one from the Alexandria database"}, "values": {"is_altermagnet": false, "largest_spin_moment_within_a_sphere_μB": 3.26}, "ground_state": {"method": "r²SCAN", "program": "dft", "energy_above_hull_meV_per_atom": 64, "magnetic_order": "antiferromagnetic"}, "notes_on_the_results": {"notes": ["In the calculated order, spins are parallel out to 2.44 Å, and opposed in all of the Mn1–Mn3 pairs at 2.50 Å and in none of the Fe2–Fe4 pairs at 2.50 Å. An element's sites are numbered as they come in the structure. The real crystal's pattern can be another.", "It isn't an altermagnet, since a translation takes one spin's atoms to the other's, which makes the two spins' bands the same at every k-point. None of the orders that were searched is one.", "The remaining notes are on the crystal's structure and ground state.", "The crystal's relaxation moved far from the starting structure."]}}